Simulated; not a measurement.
{"formula": "CuScOSe", "space_group": "P4/nmm", "property": "band gap", "method": {"name": "HSE06, without phonons or spin–orbit coupling, but for the values that name the coupling", "program": "dft", "known_error": "In our tests on 80 compounds of Cu or Ag, HSE06 missed the measured gap by 0.35 eV on average, and was usually too narrow."}, "notes": ["HSE06's band edges were sought on its k-mesh, at points where the ground state's bands lie at or near their edges, and where its own levels pointed to a narrower gap. So a place that symmetry doesn't fix is usually taken from those bands, and is only rough.", "Coordinates of k are in the reciprocal axes of the conventional cell."], "values": {"band_gap_eV": 2.29, "gap_type": "indirect", "valence_top_at": "near k = (0.14, 0, 0)", "conduction_bottom_at": "near k = (0.39, 0.39, 0.11)", "least_direct_gap_eV": 2.41, "least_direct_gap_at": "Γ", "band_gap_with_spin_orbit_eV": 2.23}, "structure": {"origin_choice": 2, "cell": {"a": 3.68, "c": 8.712}, "sites": [["Cu", "2a", 0.75, 0.25, 0], ["Sc", "2c", 0.25, 0.25, 0.3852], ["O", "2b", 0.75, 0.25, 0.5], ["Se", "2c", 0.25, 0.25, 0.8054]], "relaxed_in": "r²SCAN", "starting_structure": "a calculated one from the Open Quantum Materials Database"}, "ground_state": {"method": "r²SCAN", "program": "dft", "energy_above_hull_meV_per_atom": 61, "band_gap_eV": 1.51, "magnetic_order": "none"}, "notes_on_the_results": {"notes": ["The gap with spin–orbit coupling is HSE06's, less the 0.06 eV that the coupling takes from the gap in r²SCAN on this structure."]}, "run_times": {"this_property": ["HSE06 single point with band energies (8 atoms, 72 k-points, bands at 5 k-points): 17 s on 16 vCPUs (AMD EPYC).", "r²SCAN+SOC single point with band energies (8 atoms, 72 k-points, with a search for the band edges over many further k-points): 9 s on 16 vCPUs (AMD EPYC).", "Together these used 6.9 vCPU-minutes.", "Of these, the runs added for a study of the band edges with spin–orbit coupling (methods run: r²SCAN+SOC) used 2.4 vCPU-minutes.", "A calculation may also rest on runs that weren't added for it."]}}